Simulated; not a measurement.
{"formula": "ZrTi2Mn9", "space_group": "C2/m", "property": "plasma frequency and Fermi velocity", "method": {"name": "r²SCAN", "program": "The DFT code and BoltzTraP2 26.3.1", "known_error": "In our tests on 28 metals, its plasma frequencies missed the measured ones by 13% in the median and were mostly too high, most of all in the magnets Fe and FeSn, at 1.7 and 2.6 times the measured."}, "notes": ["BoltzTraP2 interpolated the bands from 3988 irreducible k-points. The sums over the Fermi surface are at 300 K, without spin–orbit coupling. The plasma frequency is Drude's, unscreened. All electrons are taken to have one mean free path λ, which isn't calculated. Correlations that make electrons heavier are left out.", "These are the figures of the magnetic order that is given, and can change much with that order.", "The remaining notes are on the crystal's structure and ground state.", "r²SCAN can give a metal moments that are too large, or that the real one lacks, and can choose the wrong order.", "r²SCAN's large moments on Mn made several metals' volumes over 5% too large in our tests."], "values": {"plasma_frequency_eV": 1.24, "rms_fermi_velocity_1e5_m_per_s": 1.19, "resistivity_times_mean_free_path_1e-16_ohm_m2": 41.8, "lowest_plasma_frequency_eV": 1.0, "highest_plasma_frequency_eV": 1.38, "resistivity_times_mean_free_path_along_best_axis_1e-16_ohm_m2": 32.6, "resistivity_times_mean_free_path_along_worst_axis_1e-16_ohm_m2": 60.2}, "structure": {"cell": {"a": 8.692, "b": 5.083, "c": 8.568, "beta": 110.73}, "sites": [["Zr", "2a", 0, 0, 0], ["Ti", "4i", 0.1278, 0, 0.4238], ["Mn", "2d", 0, 0.5, 0.5], ["Mn", "4i", 0.3344, 0, 0.0108], ["Mn", "4i", 0.4079, 0, 0.7338], ["Mn", "8j", 0.173, 0.2469, 0.7413]], "relaxed_in": "r²SCAN", "starting_structure": "a calculated one from the Alexandria database"}, "ground_state": {"method": "r²SCAN", "program": "dft", "energy_above_hull_meV_per_atom": 68, "magnetic_order": "antiferromagnetic"}, "notes_on_the_results": {"notes": ["The plasma frequency is 1.38 eV at 15° from the normal to the ab plane, 1.30 along b and 1.00 at 15° from a, with a root mean square of 1.24. On their own k-mesh, these sums have 0.61 states per eV and atom at the Fermi level.", "The resistivity times λ is 32.6 × 10⁻¹⁶ Ω m² at 16° from the normal to the ab plane, 40.8 along b and 60.2 at 16° from a, with a harmonic mean of 41.8.", "The remaining notes are on the crystal's structure and ground state.", "The crystal's relaxation began in space group R-3m with 12 atoms in the primitive cell, and didn't keep that symmetry."]}, "run_times": {"this_property": ["r²SCAN single point with band energies, 31 runs (24 atoms, 270 k-points, spin-polarised): from 1.8 min (bands at 64 k-points) to 3.9 min (bands at 285 k-points) on 16 vCPUs (AMD EPYC), summing to 87 min.", "BoltzTraP2, band interpolation and Boltzmann transport, 4 runs (24 atoms, 26 bands): from 7 s (64 irreducible k-points) to 18 s (1,334 irreducible k-points) on 4 vCPUs (AMD EPYC), summing to 40 s.", "BoltzTraP2, band interpolation and Boltzmann transport (24 atoms, 26 bands, 3,988 irreducible k-points): 50 s on 32 vCPUs (Intel Xeon).", "Together these used 24 vCPU-hours."]}}